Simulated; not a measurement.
{"title": "Electromigration barriers: the La adatom on Al2La(331)", "crystal": {"formula": "Al2La", "structure": "C15", "space group": "Fd-3m (227)", "r²SCAN conventional cell's edges in Å, and its angles": [8.134, 8.134, 8.134, 90.0, 90.0, 90.0]}, "face": "An ideal cut, bare and relaxed, with no search for a reconstruction or segregation. It has La outermost. Of this plane's 4 ideal cuts it's the lowest in r²SCAN, at the exact composition. Of the 5 densest lattice planes that were compared, this has the lowest r²SCAN surface energy, as the mean of a cut's two sides. Those cuts are all between whole layers. A face with only part of its top layer wasn't among them, and can be lower.", "method": "Plane-wave PAW DFT, in a periodic slab of 102 atoms, 9.9 Å thick, with its lowest layers held, about 15 Å of vacuum and a dipole correction, at the perfect crystal's lattice at 0 K, with no spin–orbit coupling or zero-point energy. The learned potential PET-MAD proposed the starting structures, and gives none of the values. Structures and vibrations are r²SCAN's, without spin, with 0.25 eV of Gaussian smearing and k-points about 0.21 Å⁻¹ apart. Energies are single points on an interpolated mesh that is twice as fine, extrapolated from 0.15 eV of smearing to none, each with a search for lower electronic and magnetic states at 0.36 Å⁻¹. PBEsol and RPBE take those structures, scaled to their own volumes of the crystal. The smooth cutoff's middle is 360 eV in r²SCAN and 360 eV in the others. The vibrations of the saddle of hop 8 and the saddle of hop 11 were run separately, in 14 minutes on an H100, and aren't among its listed runs.", "lab_check": "This method missed its lab check. The main method differed from 11 measured barriers of a metal's own adatom, on faces of Al, Cu, Ir, Rh and W, by 22% on average (9 too high), and gave no value for 1 more. Our limit for passing is 20%. Vacancies, formation energies and compounds' faces are unchecked.", "our_tests": "In r²SCAN, on pure metals, larger slabs moved 47 defects' easiest barriers on average by 5% of their mean size (0.29 eV at most, and 8 by over 10%), their formation energies by 10% (0.22 eV, and 22), and 39 activation energies by 4% (0.28 eV, and 7). Denser k-points moved barriers and activation energies by under 1% on average, and δD's prefactor by up to twofold. Compounds' faces weren't tested so. A search can miss a lower form or route. ", "about": "As this defect travels it carries 1 La atom with it. A migration barrier is the highest saddle of the lowest route found on which the defect advances without end, over the lowest form that has the same atoms, which needn't lie on that route. How much it carries depends on its number too, so the activation energy adds its formation energy, with atoms taken from or given to the bulk. That is an effective energy at 300 °C, with the chemical potentials that the bulk's single defects set at the exact composition. δD is its number per area in equilibrium, with its vibrations' entropy, times its diffusion coefficient and an atom's volume, on a terrace with no steps or thermal expansion. Neither δD nor the activation energy is given where it forms for under 0.15 eV in this slab, since a face with so cheap a defect wouldn't stay as it was cut. Rates are from classical harmonic transition-state theory, with the forms in equilibrium with each other, and are poor for barriers under about 0.15 eV. All methods use r²SCAN's vibrations of all the free atoms, in which any mode under 0.6 THz counts as that, but for a saddle's unstable one. Diffusion is that of a walk on the listed hops. A hop with no prefactor of its own takes that of r²SCAN's limiting one, and a form with no vibrations of its own takes the entropy of r²SCAN's lowest. The walk's count of parallel paths can be threefold off. The temperatures stand for a working chip, an accelerated test and the hottest step in making its wiring, at zero pressure. The current's force isn't calculated here. Lengths are in Å, volumes in Å³, charges in e and moments in μB. Bader charges are rough, and are left out where the program found their basins unstable. In r²SCAN the La adatom on (331) rests at 0 K as La on Al's site and Al adatom, which is 0.01 eV lower, and its barrier counts from there.", "search": {"about": "The potential tried the extra atom's hops, alone and in exchange with a neighbour. The defect could have at most two further misplaced atoms or empty sites, within about 5 Å, and no deeper than 1.6 Å. That width left out its displaced neighbours. A second search, from another seed, went on from the first. It sought no saddle over 7 eV. r²SCAN screened the likely hops by single points, and refined the lowest routes by climbing-image elastic bands.", "on the potential": {"forms": 13, "elastic bands": 245}, "in r²SCAN": {"single points": 27, "relaxations": 16, "elastic bands": 20}}, "supercell": [[8.6276, 12.5356, 0.0], [-8.6276, 12.5356, 0.0], [0.0, 0.0, 25.0]], "top layers of the clean face, in r²SCAN": {"Al": {"mean Bader charge": -0.64}, "La": {"mean Bader charge": 1.17}}, "forms, with energies over each method's lowest": [{"form": 1, "energy, eV": {"r²SCAN": 0.0, "PBEsol": 0.12, "RPBE": 0.0}, "in r²SCAN": {"parts": [{"part": "La on Al's site", "site's depth under the top": 0.7, "neighbours": {"Al": "1 at 3.13, 1 at 3.16, 1 at 3.28, 1 at 3.32", "La": "1 at 3.56, 1 at 3.77, 1 at 3.97"}, "Bader charge": 0.89}, {"part": "Al adatom", "height over the top": -0.26, "straight beneath": "no atom", "neighbours": {"Al": "2 at 2.72, 1 at 2.75, 1 at 3.15, 1 at 3.28", "La": "2 at 3.26, 1 at 3.29"}, "Bader charge": -0.56}], "the parts' distances from each other, from an antisite's lattice site": [4.79], "other atoms far off any site, with that distance": [["La", 0.9]], "structure": {"elements, in order": "Al33La12Al36La22", "positions": [[1.438, 22.1022, 6.5], [-4.3138, 9.5666, 6.5], [2.8759, 15.8344, 6.5], [0.0, 19.793, 7.4331], [-1.4379, 17.4838, 8.3661], [1.438, 17.4838, 8.3661], [-5.7517, 11.216, 8.3661], [2.8759, 15.1747, 9.2992], [1.438, 12.8655, 10.2322], [-1.4379, 12.8655, 10.2322], [0.0, 19.1333, 10.2322], [4.3138, 9.5666, 6.5], [-1.438, 22.1022, 6.5], [-2.8759, 15.8344, 6.5], [2.8759, 7.2574, 7.4331], [1.4379, 4.9482, 8.3661], [-4.3138, 17.4838, 8.3661], [5.7517, 11.216, 8.3661], [-2.8759, 15.1747, 9.2992], [-4.3138, 12.8655, 10.2322], [-7.1897, 12.8655, 10.2322], [2.8759, 6.5977, 10.2322], [-1.4379, 9.5666, 6.5], [1.4379, 9.5666, 6.5], [0.0, 3.2988, 6.5], [-2.8759, 7.2574, 7.4331], [4.3138, 17.4838, 8.3661], [-1.4379, 4.9482, 8.3661], [0.0, 11.216, 8.3661], [0.0, 2.6391, 9.2992], [7.1897, 12.8655, 10.2322], [4.3138, 12.8655, 10.2322], [-2.8759, 6.5977, 10.2322], [-2.8759, 12.5356, 7.1998], [0.0, 14.5149, 7.6663], [2.8759, 20.4528, 9.0659], [0.0, 22.4321, 9.5324], [0.0, 0.0, 7.1998], [-5.7517, 14.5149, 7.6663], [-2.8759, 20.4528, 9.0659], [2.8759, 9.8965, 9.5324], [2.8759, 12.5356, 7.1998], [5.7517, 14.5149, 7.6663], [0.0, 7.9172, 9.0659], [-2.8759, 9.8965, 9.5324], [-5.7444, 10.566, 11.1782], [1.4424, 20.8014, 12.1692], [-4.3382, 8.2492, 12.1346], [2.8634, 14.5592, 12.0615], [-0.0105, 18.5371, 13.0381], [-1.4284, 16.2278, 13.8694], [1.4107, 16.2432, 13.923], [-5.8039, 9.9716, 13.9937], [2.9538, 14.0138, 14.8228], [-7.2388, 11.7422, 15.6984], [-0.0782, 17.8926, 15.7068], [5.7337, 10.5739, 11.1786], [4.301, 8.2945, 12.1767], [-1.4539, 20.8197, 12.1592], [-2.8588, 14.5297, 12.0748], [2.8909, 6.0021, 13.0786], [1.4972, 3.6877, 13.9824], [-4.3004, 16.2002, 13.8735], [5.7506, 10.0247, 14.019], [-2.8952, 16.293, 16.1917], [7.2142, 11.7722, 15.7148], [4.4284, 11.7875, 15.7154], [3.0169, 5.2927, 15.7599], [0.0014, 10.5636, 11.1914], [-1.4297, 8.2422, 12.1618], [1.4238, 8.2764, 12.212], [0.0248, 2.024, 12.0628], [-2.8665, 5.9886, 13.0315], [4.3357, 16.2419, 13.9437], [-1.4045, 3.6994, 13.9485], [-0.0329, 9.8879, 14.0322], [0.0257, 1.3957, 14.8144], [1.729, 11.918, 15.9367], [-2.8314, 13.8604, 14.9753], [-2.8609, 5.3143, 15.6774], [-4.4678, 11.6418, 15.7849], [-0.001, 15.8114, 10.9062], [2.8574, 17.8589, 11.4118], [-0.0079, 23.7607, 12.7169], [0.0159, 13.277, 13.305], [2.869, 19.0438, 14.7909], [-0.0222, 21.2821, 15.1313], [0.0549, 14.8815, 16.5357], [-5.7374, 15.8247, 10.9149], [-2.8802, 17.8959, 11.3683], [2.8614, 11.2572, 12.7772], [-5.7433, 13.3085, 13.1967], [-2.8603, 19.1857, 14.7077], [2.8806, 8.7699, 15.2029], [-5.6957, 14.6597, 16.5288], [5.7606, 15.8253, 10.9054], [0.0264, 5.3307, 11.4317], [-2.861, 11.1922, 12.8247], [5.771, 13.3687, 13.1534], [0.0357, 6.521, 14.8443], [-3.0021, 8.5976, 15.0714], [5.8032, 14.7219, 16.4485], [-1.291, 11.3633, 16.5312]]}}}, {"form": 2, "energy, eV": {"r²SCAN": 0.01, "PBEsol": 0.0, "RPBE": 0.02}, "in r²SCAN": {"parts": [{"part": "La adatom", "height over the top": 0.35, "straight beneath": "no atom", "neighbours": {"Al": "3 at 3.18, 2 at 3.25", "La": "1 at 3.44, 2 at 3.56"}, "moment": 0.46}], "its vibrations' entropy over form 1's, in k": -0.2, "its share of these defects at 300 °C": 0.27}}, {"form": 3, "energy, eV": {"r²SCAN": 0.37, "PBEsol": 0.6, "RPBE": 0.31}, "in r²SCAN": {"parts": [{"part": "La on Al's site", "site's depth under the top": 0.7}, {"part": "Al adatom", "height over the top": -0.21, "straight beneath": "no atom", "neighbours": {"Al": "1 at 2.62, 1 at 2.68, 1 at 2.82", "La": "1 at 3.08, 1 at 3.25"}}], "dumbbell": "Al and La share La's site, 3.08 Å apart.", "the parts' distances from each other, from an antisite's lattice site": [3.61], "other atoms far off any site, with that distance": [["La", 1.67], ["La", 0.96]]}}, {"form": 4, "energy, eV": {"r²SCAN": 0.56, "PBEsol": 0.77, "RPBE": 0.51}, "in r²SCAN": {"parts": [{"part": "La on Al's site", "site's depth under the top": 0.7, "moment": -0.18}, {"part": "Al adatom", "height over the top": 0.06, "straight beneath": "no atom", "neighbours": {"Al": "1 at 2.62, 1 at 2.77", "La": "1 at 3.09, 1 at 3.21, 1 at 3.28, 1 at 3.32"}}], "the parts' distances from each other, from an antisite's lattice site": [2.91], "other atoms far off any site, with that distance": [["La", 1.21]]}}, {"form": 5, "energy, eV": {"r²SCAN": 0.61, "PBEsol": 0.83, "RPBE": 0.57}, "in r²SCAN": {"parts": [{"part": "La adatom", "height over the top": 0.68, "straight beneath": "Al, 3.1 down", "neighbours": {"Al": "2 at 2.98, 1 at 3.13", "La": "2 at 3.74"}, "moment": 0.21}]}}, {"form": 6, "energy, eV": {"r²SCAN": 0.61, "PBEsol": 0.84, "RPBE": 0.55}, "in r²SCAN": {"parts": [{"part": "La on Al's site", "site's depth under the top": 0.7}, {"part": "Al adatom", "height over the top": 0.98, "straight beneath": "no atom", "neighbours": {"Al": "1 at 2.65, 1 at 2.70, 1 at 2.78", "La": "2 at 3.26"}}], "the parts' distances from each other, from an antisite's lattice site": [4.88], "other atoms far off any site, with that distance": [["La", 0.89]]}}, {"form": 7, "energy, eV": {"r²SCAN": 0.73, "PBEsol": 1.0, "RPBE": 0.68}, "in r²SCAN": {"parts": [{"part": "La on Al's site", "site's depth under the top": 0.7}, {"part": "Al adatom", "height over the top": 0.97, "straight beneath": "no atom", "neighbours": {"Al": "1 at 2.62, 1 at 2.72", "La": "1 at 3.11, 1 at 3.21, 1 at 3.32"}}], "the parts' distances from each other, from an antisite's lattice site": [2.86], "other atoms far off any site, with that distance": [["La", 1.19]]}}, {"form": 8, "energy, eV": {"r²SCAN": 0.76, "PBEsol": 0.72, "RPBE": 0.64}, "in r²SCAN": {"parts": [{"part": "La vacancy", "site's depth under the top": 0.0}, {"part": "La adatom", "height over the top": 0.32, "straight beneath": "Al, 10.3 down", "neighbours": {"Al": "1 at 3.09, 1 at 3.12, 2 at 3.25, 1 at 3.50", "La": "1 at 3.60, 1 at 3.62"}}, {"part": "La adatom", "height over the top": 0.32, "straight beneath": "Al, 10.3 down", "neighbours": {"Al": "1 at 3.09, 1 at 3.12, 2 at 3.25, 1 at 3.50", "La": "1 at 3.60, 1 at 3.62"}}], "the parts' distances from each other": [3.04, 3.04, 5.25]}}, {"form": 9, "energy, eV": {"r²SCAN": 0.98, "PBEsol": 1.19, "RPBE": 0.88}, "in r²SCAN": {"parts": [{"part": "La vacancy", "site's depth under the top": 0.0}, {"part": "La on Al's site", "site's depth under the top": 0.7}, {"part": "Al adatom", "height over the top": 0.88, "straight beneath": "no atom", "neighbours": {"Al": "1 at 2.61, 1 at 2.69, 1 at 2.81", "La": "1 at 3.17, 1 at 3.38"}}, {"part": "La adatom", "height over the top": 0.35, "straight beneath": "no atom", "neighbours": {"Al": "2 at 3.17, 1 at 3.20, 1 at 3.25, 1 at 3.29, 1 at 3.45", "La": "2 at 3.56"}}], "the parts' distances from each other, from an antisite's lattice site": [3.37, 3.24, 3.14, 4.71, 6.25, 3.17], "other atoms far off any site, with that distance": [["La", 0.86]]}}, {"form": 10, "energy, eV": {"r²SCAN": 1.07, "PBEsol": 1.31, "RPBE": 0.98}, "in r²SCAN": {"parts": [{"part": "La adatom", "height over the top": 1.43, "straight beneath": "La, 10.7 down", "neighbours": {"Al": "2 at 2.94, 1 at 3.18"}, "moment": 0.63}]}}], "hops, with energies likewise": [{"hop": 1, "from form": 1, "to form": 3, "moves": ["Al goes 1.74 Å", "La goes 1.57 Å, from La's site to off the sites"], "saddle, eV": {"r²SCAN": 0.41, "PBEsol": 0.58, "RPBE": 0.34}}, {"hop": 2, "from form": 5, "to form": 7, "moves": ["Al goes 2.42 Å, from Al's site to off the sites", "La goes 1.67 Å"], "saddle, eV": {"r²SCAN": 0.87, "PBEsol": 1.25, "RPBE": 0.87}}, {"hop": 3, "from form": 2, "to form": 8, "moves": ["La goes 2.98 Å, from La's site to off the sites"], "saddle, eV": {"r²SCAN": 0.86, "PBEsol": 0.88, "RPBE": 0.75}, "r²SCAN Vineyard prefactor from form 1, THz": 2.1}, {"hop": 4, "from form": 3, "to form": 9, "moves": ["Al goes 4.81 Å", "La goes 1.65 Å"], "saddle, eV": {"r²SCAN": 1.05, "PBEsol": 1.23, "RPBE": 0.93}}, {"hop": 5, "from form": 6, "to form": 9, "moves": ["La goes 2.82 Å, from La's site to off the sites"], "saddle, eV": {"r²SCAN": 1.16, "PBEsol": 1.41, "RPBE": 1.02}}, {"hop": 6, "from form": 4, "to form": 10, "moves": ["Al goes 2.58 Å, from off the sites to Al's site", "La goes 1.69 Å"], "saddle, eV": {"r²SCAN": 1.15, "PBEsol": 1.51, "RPBE": 1.11}}, {"hop": 7, "from form": 1, "to form": 5, "moves": ["Al goes 2.67 Å, from off the sites to Al's site", "Al goes 2.37 Å, from Al's site to Al's site", "La goes 2.01 Å"], "saddle, eV": {"r²SCAN": 1.17, "PBEsol": 1.52, "RPBE": 1.16}}, {"hop": 8, "from form": 6, "to form": 4, "moves": ["Al goes 2.95 Å, from Al's site to off the sites", "Al goes 2.64 Å, from off the sites to Al's site"], "saddle, eV": {"r²SCAN": 1.43, "PBEsol": 1.65, "RPBE": 1.3}, "r²SCAN Vineyard prefactor from form 1, THz": 4.7}, {"hop": 9, "from form": 2, "to form": 10, "moves": ["La goes 4.16 Å"], "saddle, eV": {"r²SCAN": 1.26, "PBEsol": 1.45, "RPBE": 1.22}}, {"hop": 10, "from form": 2, "to form": 5, "moves": ["La goes 5.95 Å"], "saddle, eV": {"r²SCAN": 1.66, "PBEsol": 1.65, "RPBE": 1.61}, "r²SCAN Vineyard prefactor from form 1, THz": 12.0}, {"hop": 11, "from form": 5, "to form": 10, "moves": ["La goes 3.93 Å"], "saddle, eV": {"r²SCAN": 1.56, "PBEsol": 1.86, "RPBE": 1.54}, "r²SCAN Vineyard prefactor from form 1, THz": 5.8, "note": "To within 0.15 Å, its saddle is also that of this hop in another orientation, and they share its rate in the diffusion."}], "directions": {"along [-110]": {"the hops in one period of r²SCAN's route, each in some orientation and sense": [3, 3], "limiting hop": {"r²SCAN": 3, "PBEsol": 3, "RPBE": 3}, "migration barrier, eV": {"r²SCAN": 0.86, "PBEsol": 0.88, "RPBE": 0.75, "spread": "0.13 eV, or 16% of their mean size"}, "each method's limiting saddle over the plain La adatom on (331), eV": {"r²SCAN": 0.85, "PBEsol": 0.88, "RPBE": 0.73}, "activation energy, with its formation, eV": {"r²SCAN": 1.13, "PBEsol": 1.07, "spread": "0.07 eV, or 6% of their mean size"}, "rates": {"r²SCAN unstable mode, i THz": 1.0, "r²SCAN Vineyard prefactor from form 1, in the fixed cell, THz": 2.1, "prefactor in a method with another limiting hop or lowest form, from r²SCAN's vibrations of those, as used, THz": {"PBEsol": 2.5}, "log10 of the passages over one such saddle each way, per second, over the number of defects in the lowest form": {"100 °C": {"r²SCAN": 0.7, "PBEsol": 0.6, "RPBE": 2.3, "spread": 1.7}, "300 °C": {"r²SCAN": 4.8, "PBEsol": 4.7, "RPBE": 5.8, "spread": 1.1}, "400 °C": {"r²SCAN": 5.9, "PBEsol": 5.8, "RPBE": 6.7, "spread": 0.9}}}, "log10 of the defect's own diffusion coefficient at 300 °C, in cm²/s": {"r²SCAN": -10.4, "PBEsol": -10.2, "RPBE": -9.4}, "log10 of δD, in cm³/s": {"100 °C": {"r²SCAN": -26.0, "PBEsol": -24.4, "spread": 1.6}, "300 °C": {"r²SCAN": -20.7, "PBEsol": -19.4, "spread": 1.3}, "400 °C": {"r²SCAN": -19.2, "PBEsol": -18.0, "spread": 1.2}}, "limiting saddle, in r²SCAN": {"moving atoms": [{"element": "La", "off the straight line": 0.17, "neighbours": {"Al": "1 at 2.98, 1 at 3.07, 1 at 3.13, 1 at 3.71"}, "Bader charge": 0.99}], "structure": {"elements, in order": "Al33La12Al36La22", "positions": [[1.438, 22.1022, 6.5], [-4.3138, 9.5666, 6.5], [2.8759, 15.8344, 6.5], [0.0, 19.793, 7.4331], [-1.4379, 17.4838, 8.3661], [1.438, 17.4838, 8.3661], [-5.7517, 11.216, 8.3661], [2.8759, 15.1747, 9.2992], [1.438, 12.8655, 10.2322], [-1.4379, 12.8655, 10.2322], [0.0, 19.1333, 10.2322], [4.3138, 9.5666, 6.5], [-1.438, 22.1022, 6.5], [-2.8759, 15.8344, 6.5], [2.8759, 7.2574, 7.4331], [1.4379, 4.9482, 8.3661], [-4.3138, 17.4838, 8.3661], [5.7517, 11.216, 8.3661], [-2.8759, 15.1747, 9.2992], [-4.3138, 12.8655, 10.2322], [-7.1897, 12.8655, 10.2322], [2.8759, 6.5977, 10.2322], [-1.4379, 9.5666, 6.5], [1.4379, 9.5666, 6.5], [0.0, 3.2988, 6.5], [-2.8759, 7.2574, 7.4331], [4.3138, 17.4838, 8.3661], [-1.4379, 4.9482, 8.3661], [0.0, 11.216, 8.3661], [0.0, 2.6391, 9.2992], [7.1897, 12.8655, 10.2322], [4.3138, 12.8655, 10.2322], [-2.8759, 6.5977, 10.2322], [-2.8759, 12.5356, 7.1998], [0.0, 14.5149, 7.6663], [2.8759, 20.4528, 9.0659], [0.0, 22.4321, 9.5324], [0.0, 0.0, 7.1998], [-5.7517, 14.5149, 7.6663], [-2.8759, 20.4528, 9.0659], [2.8759, 9.8965, 9.5324], [2.8759, 12.5356, 7.1998], [5.7517, 14.5149, 7.6663], [0.0, 7.9172, 9.0659], [-2.8759, 9.8965, 9.5324], [-5.7427, 10.5775, 11.212], [1.4591, 20.7876, 12.2101], [-4.3267, 8.2534, 12.2052], [2.8673, 14.5641, 12.0631], [0.0132, 18.5231, 13.0908], [-1.4659, 16.1978, 13.9746], [1.42, 16.2277, 13.9728], [-5.767, 9.959, 14.0992], [2.8923, 13.8898, 14.8194], [-4.301, 11.697, 15.7574], [-7.2445, 11.7407, 15.7559], [-0.1599, 17.7954, 15.7938], [5.7508, 10.5586, 11.1613], [4.312, 8.2813, 12.1407], [-1.4286, 20.8043, 12.1578], [-2.8801, 14.5373, 12.0695], [2.8661, 6.0102, 13.0233], [1.4194, 3.7403, 13.814], [-4.2914, 16.2416, 13.8995], [5.7408, 9.9779, 13.9944], [-2.7941, 13.844, 14.8175], [7.1375, 11.6748, 15.7159], [4.3038, 11.6898, 15.7024], [2.9336, 5.3028, 15.745], [-0.0071, 10.5526, 11.1768], [-1.4388, 8.2569, 12.1926], [1.4216, 8.2725, 12.1698], [0.0092, 2.0048, 12.0292], [-2.869, 5.9822, 13.099], [4.3348, 16.2261, 13.9874], [-1.3712, 3.6711, 14.0329], [0.0064, 9.9509, 14.0323], [-0.1297, 1.2467, 14.6799], [1.4652, 11.6798, 15.7169], [-1.3941, 11.6722, 15.7522], [-2.8049, 5.2769, 15.7754], [-0.0123, 15.8353, 10.941], [2.8818, 17.8613, 11.4477], [0.0024, 23.7411, 12.7275], [0.0423, 13.2813, 13.1799], [2.8662, 19.0125, 14.8747], [-0.03, 21.2359, 15.178], [0.0865, 14.6009, 16.4403], [-5.7426, 15.8148, 10.9349], [-2.8683, 17.8976, 11.357], [2.8732, 11.2084, 12.7246], [-5.756, 13.3789, 13.4045], [-2.9046, 19.1515, 14.6351], [2.8858, 8.698, 15.1382], [-7.5788, 15.5546, 16.771], [5.7566, 15.8353, 10.9338], [-0.0063, 5.3597, 11.3727], [-2.879, 11.2274, 12.7786], [5.7058, 13.305, 13.1624], [0.0322, 6.5309, 14.7762], [-2.8673, 8.6984, 15.1828], [5.7369, 14.6215, 16.4462], [5.531, 3.6817, 16.7907]]}}}, "across [-110]": {"the hops in one period of r²SCAN's route, each in some orientation and sense": [10, 11, 9], "limiting hop": {"r²SCAN": 10, "PBEsol": 8, "RPBE": 10}, "migration barrier, eV": {"r²SCAN": 1.66, "PBEsol": 1.65, "RPBE": 1.61, "spread": "0.05 eV, or 3% of their mean size"}, "each method's limiting saddle over the plain La adatom on (331), eV": {"r²SCAN": 1.65, "PBEsol": 1.65, "RPBE": 1.59}, "activation energy, with its formation, eV": {"r²SCAN": 1.94, "PBEsol": 1.85, "spread": "0.09 eV, or 5% of their mean size"}, "rates": {"r²SCAN unstable mode, i THz": 1.4, "r²SCAN Vineyard prefactor from form 1, in the fixed cell, THz": 12.0, "prefactor in a method with another limiting hop or lowest form, from r²SCAN's vibrations of those, as used, THz": {"PBEsol": 5.7}, "log10 of the passages over one such saddle each way, per second, over the number of defects in the lowest form": {"100 °C": {"r²SCAN": -9.4, "PBEsol": -9.6, "RPBE": -8.7, "spread": 0.9}, "300 °C": {"r²SCAN": -1.5, "PBEsol": -1.8, "RPBE": -1.1, "spread": 0.7}, "400 °C": {"r²SCAN": 0.6, "PBEsol": 0.4, "RPBE": 1.0, "spread": 0.6}}}, "log10 of the defect's own diffusion coefficient at 300 °C, in cm²/s": {"r²SCAN": -15.8, "PBEsol": -15.6, "RPBE": -15.3}, "log10 of δD, in cm³/s": {"100 °C": {"r²SCAN": -35.2, "PBEsol": -33.5, "spread": 1.7}, "300 °C": {"r²SCAN": -26.1, "PBEsol": -24.8, "spread": 1.3}, "400 °C": {"r²SCAN": -23.5, "PBEsol": -22.4, "spread": 1.1}}, "limiting saddle, in r²SCAN": {"moving atoms": [{"element": "La", "off the straight line": 0.17, "neighbours": {"La": "1 at 2.85, 2 at 3.83", "Al": "2 at 3.51, 1 at 4.04"}, "Bader charge": 0.6, "moment": 0.69}], "structure": {"elements, in order": "Al33La12Al36La22", "positions": [[1.438, 22.1022, 6.5], [-4.3138, 9.5666, 6.5], [2.8759, 15.8344, 6.5], [0.0, 19.793, 7.4331], [-1.4379, 17.4838, 8.3661], [1.438, 17.4838, 8.3661], [-5.7517, 11.216, 8.3661], [2.8759, 15.1747, 9.2992], [1.438, 12.8655, 10.2322], [-1.4379, 12.8655, 10.2322], [0.0, 19.1333, 10.2322], [4.3138, 9.5666, 6.5], [-1.438, 22.1022, 6.5], [-2.8759, 15.8344, 6.5], [2.8759, 7.2574, 7.4331], [1.4379, 4.9482, 8.3661], [-4.3138, 17.4838, 8.3661], [5.7517, 11.216, 8.3661], [-2.8759, 15.1747, 9.2992], [-4.3138, 12.8655, 10.2322], [-7.1897, 12.8655, 10.2322], [2.8759, 6.5977, 10.2322], [-1.4379, 9.5666, 6.5], [1.4379, 9.5666, 6.5], [0.0, 3.2988, 6.5], [-2.8759, 7.2574, 7.4331], [4.3138, 17.4838, 8.3661], [-1.4379, 4.9482, 8.3661], [0.0, 11.216, 8.3661], [0.0, 2.6391, 9.2992], [7.1897, 12.8655, 10.2322], [4.3138, 12.8655, 10.2322], [-2.8759, 6.5977, 10.2322], [-2.8759, 12.5356, 7.1998], [0.0, 14.5149, 7.6663], [2.8759, 20.4528, 9.0659], [0.0, 22.4321, 9.5324], [0.0, 0.0, 7.1998], [-5.7517, 14.5149, 7.6663], [-2.8759, 20.4528, 9.0659], [2.8759, 9.8965, 9.5324], [2.8759, 12.5356, 7.1998], [5.7517, 14.5149, 7.6663], [0.0, 7.9172, 9.0659], [-2.8759, 9.8965, 9.5324], [-5.7527, 10.557, 11.1825], [1.4666, 20.8004, 12.1792], [-4.3192, 8.2553, 12.1873], [2.8796, 14.5383, 12.078], [0.0615, 18.5204, 13.038], [-1.4126, 16.1813, 13.9191], [1.4195, 16.2269, 13.9511], [-5.7287, 9.9764, 14.0461], [2.8648, 13.9124, 14.8729], [-4.2999, 11.7475, 15.7405], [-7.1575, 11.749, 15.7479], [-0.184, 17.9675, 15.7484], [5.7517, 10.5666, 11.1749], [4.2901, 8.3011, 12.1191], [-1.4142, 20.8366, 12.1188], [-2.8758, 14.5409, 12.0561], [2.8146, 5.985, 13.038], [1.4566, 3.6913, 13.9509], [-4.3388, 16.1813, 13.9188], [5.7516, 9.8764, 14.1212], [-2.8758, 13.922, 14.8286], [7.2094, 11.6943, 15.7742], [4.294, 11.694, 15.7744], [3.0601, 5.4319, 15.748], [0.001, 10.557, 11.1825], [-1.4325, 8.2553, 12.1873], [1.4093, 8.2648, 12.1791], [-0.0037, 2.0028, 12.078], [-2.8758, 5.9898, 13.0684], [4.3145, 16.2063, 13.9612], [-1.4385, 3.6708, 13.9613], [-0.0231, 9.9763, 14.0461], [0.0112, 1.3769, 14.8728], [1.4056, 11.7489, 15.7478], [-1.4518, 11.7475, 15.7405], [-2.8757, 5.2929, 15.7015], [0.007, 15.819, 10.9012], [2.882, 17.858, 11.4268], [0.0015, 23.7508, 12.7694], [0.0069, 13.3197, 13.2036], [2.8694, 19.0281, 14.8503], [0.0366, 21.2466, 15.1621], [-0.0368, 14.7244, 16.451], [-5.7588, 15.8189, 10.901], [-2.876, 17.8478, 11.3646], [2.8743, 11.2152, 12.7695], [-5.7584, 13.3197, 13.2036], [-2.8755, 19.0408, 14.3785], [2.8391, 8.711, 15.1623], [-5.7144, 14.7245, 16.451], [5.7517, 15.8213, 10.9143], [-0.0061, 5.3225, 11.4267], [-2.8759, 11.2207, 12.7429], [5.7518, 13.2814, 13.2462], [0.0063, 6.4927, 14.8502], [-2.876, 8.7191, 15.1559], [5.7516, 14.69, 16.4637], [5.7513, 7.1943, 17.1405]]}}}}, "for reference, copper's adatom on (111), calculated alike": {"migration barrier, eV": {"r²SCAN": 0.05, "PBEsol": 0.05, "RPBE": 0.05}, "activation energy, with its formation, eV": {"r²SCAN": 0.94, "PBEsol": 0.99, "RPBE": 0.75}}, "doubts": ["Some of these results are doubtful; see the notes after them."], "notes_on_the_results": {"doubts": ["The search found other magnetic states, lower by up to 0.17 eV in r²SCAN and 0.10 eV in RPBE. Their energies are used, but their structures weren't relaxed again. r²SCAN tends to overstate metals' magnetism.", "In r²SCAN the Al adatom on (331) forms for under 0.15 eV, so in equilibrium this face wouldn't stay as it was cut."]}, "run_times": ["r²SCAN relaxation of the crystal, and its stresses in each functional, in the DFT code (6 atoms): 45 s on 16 vCPUs (AMD EPYC).", "r²SCAN relaxation of the clean face in the DFT code (34 atoms): 32 s on 16 vCPUs (Intel Xeon).", "r²SCAN relaxation, 3 runs (102 to 103 atoms): 45 to 79 s each on 16 vCPUs (AMD EPYC, Intel Xeon).", "r²SCAN single point, with a search for lower electronic states, in the DFT code, in which at least one calculation stopped for want of memory, 3 runs (102 to 103 atoms): 882 to 1,556 s each on 16 vCPUs (AMD EPYC, Intel Xeon).", "r²SCAN single point, with a search for lower electronic states, in the DFT code, 19 runs (102 to 103 atoms): 27 to 100 s each on one H100.", "PBEsol single point, with a search for lower electronic states, in the DFT code, 19 runs (102 to 103 atoms): 14 to 43 s each on one H100.", "RPBE single point, with a search for lower electronic states, in the DFT code, 19 runs (102 to 103 atoms): 16 to 55 s each on one H100.", "r²SCAN vibrations in the DFT code (102 atoms): 106 s on one H100.", "search for forms and paths on a learned potential, 2 runs (103 atoms): 1,290 to 2,307 s each on 16 vCPUs (AMD EPYC, Intel Xeon).", "r²SCAN single points on proposed structures in the DFT code, 2 runs (103 atoms): 212 to 515 s each on 16 vCPUs (AMD EPYC, Intel Xeon).", "r²SCAN climbing-image elastic band in the DFT code, 2 runs (103 atoms): 449 to 984 s each on 16 vCPUs (AMD EPYC, Intel Xeon).", "r²SCAN single point, with a search for lower electronic states, in the DFT code, 2 runs (103 atoms): 2,376 to 2,428 s each on 32 vCPUs (Intel Xeon).", "PBEsol single point, with a search for lower electronic states, in the DFT code, 3 runs (103 atoms): 184 to 304 s each on 16 vCPUs (AMD EPYC, Intel Xeon).", "RPBE single point, with a search for lower electronic states, in the DFT code, 2 runs (103 atoms): 265 to 563 s each on 16 vCPUs (AMD EPYC).", "r²SCAN single point, with a search for lower electronic states, in the DFT code (103 atoms): 1,913 s on 16 vCPUs (Intel Xeon).", "RPBE single point, with a search for lower electronic states, in the DFT code, in which at least one calculation stopped for want of memory (103 atoms): 655 s on 16 vCPUs (Intel Xeon).", "RPBE single point, with a search for lower electronic states, in the DFT code (103 atoms): 236 s on 32 vCPUs (Intel Xeon).", "r²SCAN vibrations, for some of the atoms, in the DFT code, 14 runs (103 atoms): 95 to 137 s each on one H100.", "r²SCAN single points on proposed structures in the DFT code, 3 runs (103 atoms): 13 to 19 s each on one H100.", "r²SCAN relaxation, 14 runs (103 atoms): 9 to 18 s each on one H100.", "r²SCAN climbing-image elastic band in the DFT code, 18 runs (103 atoms): 25 to 56 s each on one H100."]}